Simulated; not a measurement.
{"formula": "La3BeInS7", "space_group": "P6_3", "property": "large polarons", "method": {"name": "r²SCAN, by Fröhlich's model and Feynman's solution of it, from the band masses, the Born charges and the vibrations at Γ", "program": "dft", "known_error": "In our tests on six simple semiconductors and halides, the electrons' coupling lay within 20% of the value that follows from measurements in five (listed by Devreese, arXiv:cond-mat/0004497) and was half of it in CuCl (whose measured phonon we took from memory), and holes, edges of d or f bands and compounds of Pb, Bi or Po weren't tested."}, "notes": ["Spin–orbit coupling is left out. Where an edge is made of the levels of In, other than s levels, it can change that carrier's mass severalfold, and the other values change with the mass.", "Masses are in electron masses, at the polar phonons' energy from each band edge, and α is the Fröhlich coupling. The model leaves out short-range forces, which can trap a carrier whatever its α.", "Here k is in the reciprocal vectors of the cell that is given.", "The remaining notes are on the crystal's structure and ground state.", "The gap in r²SCAN is typically 20 to 30% too narrow, by our tests."], "structure": {"cell": {"a": 10.202, "c": 6.213}, "sites": [["La", "6c", 0.1416, 0.3947, 0], ["Be", "2b", "1/3", "2/3", 0.4124], ["In", "2a", 0, 0, 0.2943], ["S", "2b", "1/3", "2/3", 0.759], ["S", "6c", 0.0871, 0.2364, 0.5525], ["S", "6c", 0.1133, 0.5916, 0.282]], "relaxed_in": "r²SCAN", "starting_structure": "a calculated one from the Materials Project"}, "values": {"electron_frohlich_coupling": null, "electron_polaron_binding_meV": null, "electron_polaron_mass_m_e": null, "hole_frohlich_coupling": 2.16, "hole_polaron_binding_meV": 76, "hole_polaron_mass_m_e": 2.4, "mean_longitudinal_polar_phonon_meV": 34}, "ground_state": {"method": "r²SCAN", "program": "dft", "energy_above_hull_meV_per_atom": 76, "magnetic_order": "none"}, "notes_on_the_results": {"notes": ["ε∞ is 6.48 and ε₀ is 18.2, and 1/ε∞ − 1/ε₀, as a mean over directions, is 0.0993. The longitudinal polar modes that screen most lie between 24 and 60 meV.", "Electrons, at K: the conductivity mass is 4.5, and α uses ⟨√m⟩² = 4.4. Summed over the polar modes, α is 4.20, and with a mean phonon of 34 meV the length √(ħ/2mω) is 5.0 Å. The polaron is bound by 154 meV, and its mass is 15. With the band's anisotropy, the coupling adds to the polaron's mass, to first order, as α = 5.15 would in a round band. By direction and band, the masses run from about 2.0 to 9.8 or more, so one mass stands for them only roughly. So heavy a carrier, with so short a length, may really be a small polaron, which this model doesn't describe. The conductivity mass and the polaron's mass are unsure, since they depend on how the band is interpolated and averaged between the calculated directions. The band is no ellipsoid, and by a rough estimate its warping could change the polaron's mass by over a fifth. None of these numbers for the electrons counts as a value, since in r²SCAN another valley at a point near k = (0, 0, 0.23), or a flat stretch of the band, lies within 0.05 eV of their edge, and the model leaves that out.", "Holes, at Γ: the conductivity mass is 1.5, and α uses ⟨√m⟩² = 1.1, over 2 bands. Summed over the polar modes, α is 2.16, and with a mean phonon of 34 meV the length √(ħ/2mω) is 9.9 Å. The polaron is bound by 76.3 meV, and its mass is 2.4. The bands' mixing, which is left out, would make the polaron heavier. By direction and band, the masses run from about 0.39 to 2.4 or more, so one mass stands for them only roughly.", "Each band within 0.12 eV of an edge is calculated out to 0.4 Å⁻¹ from it, and interpolated smoothly between the calculated directions. The conductivity mass is from the carriers' mean squared speed in those bands, by Boltzmann's weights. Their kT is set to two fifths of the phonons' energy, so that a parabolic band's current would be carried at that energy.", "For the coupling and the range of masses, a band is taken as a parabola in each direction, which understates α and the polaron's mass where it flattens further out. Where it doesn't reach the phonons' energy, the parabola is fitted where it comes nearest to that, and is rough. In the coupling, a split-off band counts by its Boltzmann factor at 300 K, or is left out if it's over 0.04 eV away and flat in some direction. A polaron's mass is the conductivity mass times the factor that Feynman's whole solution gives for the ellipsoid that best fits its band."]}, "run_times": {"this_property": ["r²SCAN DFPT Γ-point phonons, permittivity and Born charges with their ground state (24 atoms, 45 k-points, further k-points of its own for the field's response): 75 s on 16 vCPUs (AMD EPYC).", "r²SCAN single point with band energies, 2 runs (24 atoms, 36 k-points): 22 s (bands at 49 k-points) and 42 s (bands at 71 k-points) on 16 vCPUs.", "r²SCAN single point with band energies, 3 runs (24 atoms, 36 k-points): from 31 s (bands at 1 k-point) to 43 s (bands at 6 k-points) on 4 vCPUs (Intel Xeon), summing to 1.8 min.", "Together these used 44 vCPU-minutes."]}}